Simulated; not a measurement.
{"formula": "FeInO", "space_group": "P4/mmm", "property": "optical response and colour of a metal", "method": {"name": "r²SCAN+rVV10", "program": "dft", "known_error": "In our tests on 21 metals, its reflectance near 633 nm missed the measured one by 4 percentage points in the median, but by 19 to 28 in copper, TiN and AuAl₂, and in an earlier test by 38 in VN."}, "notes": ["The spectrum is that of independent particles, without local fields or spin–orbit coupling. The free electrons' damping isn't calculated, but taken as 0.1 eV. The transitions between bands are smeared by 0.1 eV, and their lifetimes, which would smooth peaks and dips, are left out.", "A reflectance is a flat surface's at normal incidence, and the colour is that of its mirror reflection in daylight. They and ε are means over polarisations. The film is free-standing and has that mean ε, and the sunlight is AM1.5G. The sphere is far smaller than the wavelength, and a value for a range is a mean over photon energy.", "These are the figures of the magnetic order that is given, and can change much with that order. The plasma energy and colour can be far off if the moments are false. Its magnetic order, with its orbitals, has less symmetry than the structure, and so adds to any difference between polarisations. Domains, or warmth, would average that part out.", "The lowest plasmon is taken as the first energy at which ε₁ rises through zero with an ε₂ under 2, or under 5 if that zero is sharp. The strongest peak of energy loss can lie far higher. Over 8 eV ε₁ often grazes zero, so the plasmon can be many eV wide, and another zero could have counted. Its energy hasn't been tested against measurement.", "The remaining notes are on the crystal's structure and ground state.", "Without a U, r²SCAN+rVV10 can turn an insulating oxide or halide with moments into a metal.", "r²SCAN+rVV10 can give a metal moments that are too large, or that the real one lacks, and can choose the wrong order."], "caution": "The crystal's structure or ground state is in some doubt; see the notes after the results.", "structure": {"cell": {"a": 2.86, "c": 6.112}, "sites": [["Fe", "1a", 0, 0, 0], ["In", "1b", 0, 0, 0.5], ["O", "1c", 0.5, 0.5, 0]], "relaxed_in": "r²SCAN+rVV10", "starting_structure": "a calculated one from the Alexandria database"}, "values": {"unscreened_plasma_energy_of_free_electrons_eV": 5.29, "polarisation_of_plasmon_and_onset": "across c", "lowest_plasmon_eV": 9.99, "interband_onset_eV": null, "reflectance_percent": {"450 nm": 59, "550 nm": 69, "633 nm": 70, "650 nm": 71}, "permittivity_at_633_nm": {"ε1": -9.7, "ε2": 13}, "interband_ε2": {"0.5 eV": 44, "0.75 eV": 30, "1 eV": 28, "1.25 eV": 19, "1.5 eV": 19, "2 eV": 13, "3 eV": 6.4, "5 eV": 3.3}, "plasmonic_quality_−ε1/ε2_at_633_nm": 0.72, "colour_CIELAB": {"L*": 86, "a*": -1, "b*": 7, "C*": 7}, "sunlight_absorbed_by_an_opaque_piece_percent": 31, "daylight_through_a_10_nm_film_percent": 34, "width_of_hyperbolic_range_eV": null, "absorption_of_a_small_sphere_in_water_um2_per_um3": {"400 to 700 nm": 26, "700 to 1350 nm": 3.1}, "mean_interband_ε2_from_800_to_2500_nm": 26}, "ground_state": {"method": "r²SCAN+rVV10", "program": "dft", "energy_above_hull_meV_per_atom": 396, "magnetic_order": "antiferromagnetic"}, "notes_on_the_results": {"notes": ["The free electrons' plasma energy is 5.29 eV (6.4 across c and 1.7 along c). The plasmon is given for light polarised across c, where the crystal conducts best. That polarisation's ε₁ first rises through zero at 6.56 eV, but with an ε₂ of 2.3 that is too damped to count as a plasmon. With such a loss a zero counts only if its width is under a fifth of its energy, and this one's width is 5.15 eV. The lowest zero that is sharp, or has little loss, is the plasmon at 9.99 eV.", "Up to 8 eV, the mean ε₂ of the transitions between bands has a local peak of 3.2 at 7.1 eV. For light polarised across c, the ε₂ of the transitions between bands is already over 1 at 0.3 eV, the lowest energy that is looked at, so no onset is given. A clear window, in which it stays under 1 just above the plasmon, is looked for only where the plasmon lies under 5 eV.", "At 633 nm, by axis, ε is −14 + 9.3i across c and −1.7 + 22i along c. Depending on the polarisation, the reflectance runs from 57 to 78%, a contrast of 21 points.", "Between 0.5 and 5 eV, a small sphere of it in water absorbs with its most prominent peak at 4.72 eV, where its cross-section for each volume is 135 μm² per μm³ and ε is −2.7 + 3.0i for the polarisation that absorbs most. The sphere's plasmon needs ε₁ near −3.5 and a small ε₂.", "From 0.37 eV to 1.70 eV, ε₁ is negative for one polarisation and positive for another, and that is the widest of several such stretches. But to count as hyperbolic it has to be larger in size than ε₂ in both, and no such range is 0.05 eV wide. Within that stretch it comes nearest at 0.96 eV, where ε is −49 + 39i across c and 17 + 18i along c.", "The order of its spins splits polarisations that the structure makes alike, so its contrast between polarisations and any hyperbolic range may owe something to that order, and aren't given as values.", "The remaining notes are on the crystal's structure and ground state.", "The crystal's strongest bonds, judged by their lengths, formed layers before its relaxation, and now form a three-dimensional network.", "In its magnetic order, a distortion shifts atoms by up to 0.02 Å, which is averaged out in the structure that is given."]}, "run_times": {"this_property": ["r²SCAN+rVV10 single point with independent-particle optics (12 atoms, 432 k-points, 108-point k-mesh for the optics, 152 bands, k·p interpolation between the k-points, spin-polarised): 96 s on 16 vCPUs (Intel Xeon)."]}}